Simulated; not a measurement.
{"formula": "HfTiAu6", "space_group": "C2/m", "property": "Bader charges", "method": {"name": "r²SCAN, with Bader's analysis of the density", "program": "our DFT code", "known_error": "In our tests on over 100 crystals, our DFT code's and VASP's mean charges of an element differed by 0.01 e in the median, and by about 0.3 e at most, in perchlorates, where our DFT code's match a calculation with all the electrons."}, "notes": ["Sites are numbered by element in the order of the structure's list, and are given only where an element's atoms differ by 0.05 e or more.", "A Bader charge is not an oxidation state: in a salt it's usually smaller, and in an alloy it also counts how the atoms share the space.", "Our own script averages the atoms' charges, and gives any maximum of the density on a bond between two like atoms of a non-metal or metalloid to those atoms.", "Electrons between the atoms, as in an electride, count as an atom's unless the density has a maximum there.", "The values leave out spin–orbit coupling.", "The remaining notes are on the crystal's structure and ground state.", "r²SCAN can give a metal moments that are too large, or that the real one lacks, and can choose the wrong order."], "values": {"mean_charges_e": {"Hf": 1.95, "Ti": 1.57, "Au": -0.59}, "charges_of_unlike_sites_e": {"Au1": -0.66, "Au2": -0.6, "Au3": -0.5}, "mean_basin_volumes_Å3": {"Hf": 12.7, "Ti": 10.4, "Au": 19.5}}, "structure": {"cell": {"a": 8.865, "b": 4.255, "c": 8.483, "beta": 118.67}, "sites": [["Hf", "2a", 0, 0, 0], ["Ti", "2c", 0, 0, 0.5], ["Au", "4i", 0.2485, 0, 0.8708], ["Au", "4i", 0.2511, 0, 0.3785], ["Au", "4i", 0.4989, 0, 0.2509]], "relaxed_in": "r²SCAN", "starting_structure": "a calculated one from the Alexandria database"}, "ground_state": {"method": "r²SCAN", "program": "our DFT code", "energy_above_hull_meV_per_atom": 78, "magnetic_order": "antiferromagnetic"}, "run_times": {"this_property": ["Our DFT code, r²SCAN single point with Bader charges (16 atoms, 384 k-points, spin-polarised): 3.4 min on 16 vCPUs (Intel Xeon)."]}}